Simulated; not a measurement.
{"step": "AlCl4* → AlCl3* + Cl*", "face": "CoAl(110)", "about": "Part of a network of reactions for the thermal atomic layer deposition of CoAl on itself. The slab was cut from the crystal at rev-vdW-DF2's lattice (a = 2.839 Å), and is 6.2 Å thick, with its lowest 50% of atoms held and Al and Co outermost. It's the face that NiAl and RhAl have lowest in rev-vdW-DF2, and its surface energy is 5% above that of CoAl's own lowest, (210), at the middle of the film's range of chemical potentials. In rev-vdW-DF2's tests of this slab with Cl, CO and an adatom, a finer k-mesh than the energies' moved an energy of adsorption by up to 0.02 eV (0.8%), a wider cell (where the site was the same) by 0.006 eV (0.3%), and more held layers by 0.04 eV (1.9%), where the percentages are of those energies' mean size. The clean slab has no moment in rev-vdW-DF2, but r²SCAN+rVV10 has a magnetic state that is 41 meV an atom lower, which isn't used.", "method": "Plane-wave PAW DFT in our DFT code. rev-vdW-DF2 made the structures and vibrations, from starts that learned potentials proposed, and r²SCAN+rVV10, optB88-vdW and RPBE are single points on those structures. optB88-vdW is close kin to rev-vdW-DF2, so their agreement shows little, and RPBE has no dispersion, so it binds large fragments too weakly. A star marks what is adsorbed. Each fragment is alone in its cell on a clean face, where a film that grows is crowded and rough. Energies are electronic, with no zero-point energy unless they say so. The slab is Al32Co32, with its lowest 32 atoms held, in a cell of 0.91 nm² by 25 Å, with a dipole correction. Its k-mesh is 2×2 shifted for structures and 3×3 shifted for energies, which are extrapolated from a Gaussian smearing of 0.2 eV. Each energy had a search for lower electronic states. rev-vdW-DF2's also tested for a magnet, and the other methods have spin only where it found one. Wavenumbers are with the slab held still, so by the reduced mass the stretch of a bond to one of its atoms is too low, by up to about half where that atom is much the lighter. Reactants and products are each at their lowest found, and apart, from runs that aren't among those timed here. For a metal complex that any cycle doses, a whole silane, H2, O2, O3 and N2O, that is only among the forms in which it lands from the gas. Atoms count as bonded within 1.22 times the sum of their covalent radii plus 0.1 Å, and hollows of different stacking aren't told apart.", "search": "The learned potential PET-MAD began 18 scans and 40 guesses with the bonds half made, and refined the lowest, which it also tried at 24 other places. Another learned potential climbed from 32 copies of the lowest tops. DFT tried 1 of the lowest paths, and a lower one may exist. Moves between sites and conformers are taken to be faster than the step. One calculator jumped between all these structures, which is the likely cause of any warning on its trajectory's energy.", "known_errors": ["Against 15 barriers of small molecules on Ru, Rh, Ir and NiAl, derived from measurements (three are those of functionals that match molecular beams, one of them RPBE), the mean absolute error was 0.41 eV (46% of the mean size) in rev-vdW-DF2, 0.50 (55%) in r²SCAN+rVV10, 0.35 (39%) in optB88-vdW and 0.16 (18%) in RPBE. On average rev-vdW-DF2 put the 7 from the gas 0.56 eV (77%) too low, the 5 splittings on the surface 0.29 eV (31%) too low and the 3 recombinations 0.28 eV (22%) too high. In rev-vdW-DF2, 29 differences between them of over 0.2 eV (0.87 on average) were 58% off, and 86% had the right sign. So rev-vdW-DF2 missed our pass mark (0.2 eV and 25%, with differences under 50% off and 85% right in sign). RPBE met it. Trends between faces are barely tested. No measured case had a halogen, a precursor or a large ligand, or was on Mo or a silicide.", "In all 26 whole reactions that were checked against tabulated enthalpies (of metal halides, carbonyls and RuO₄), all four methods put the way from the gaseous precursor to the film too far uphill, by a mean 1.6 to 1.9 eV a molecule (47% to 57% of the mean size). Their spread doesn't show this error, and how it's shared among the steps is unknown.", "A random 162 steps were searched again on PET-MAD alone, about three times as hard and from another seed. In rev-vdW-DF2 its top was over 0.1 eV lower (about 14% of a typical barrier) in 24, and that much higher in 11. Only 10 of the lower ones were converged saddles that lead to the products, and those were at most 0.5 eV lower.", "As a test of the program alone, VASP made r²SCAN+rVV10 single points on the same structures for 1099 steps of smaller fragments without spin. Its barriers differed from our DFT code's by a mean 0.004 eV (0.6% of their mean size), and by at most 0.03."], "outcome": "The top is a saddle that was converged on DFT's forces, with a negative curvature along its mode. DFT relaxations from its two sides gave the structures before and after it. Those could stop at 0.05 eV/Å, so either may be a shelf and no true minimum. The Al–Cl distance is already 2.99 Å in the minimum before this saddle, as such a bond is stretched in the reactant too.", "top_above_the_reactants_eV": {"r²SCAN+rVV10": 0.24, "optB88-vdW": 0.35, "RPBE": 0.42}, "reaction_energy_eV": {"rev-vdW-DF2": 0.06, "r²SCAN+rVV10": 0.12, "optB88-vdW": -0.01, "RPBE": -0.12, "range": "0.24 eV, of values near zero (0.13 eV without RPBE)", "signs": "differ, but only by RPBE's"}, "rates": {"about": "By transition-state theory, at kT/h over the highest in free energy of the top and the two sides, with no tunnelling, diffusion or count of equivalent paths. Where two fragments meet, a constant is per site, and is to be multiplied by both coverages. The adsorbate's atoms vibrate harmonically on a rigid slab, with imaginary modes and those under 50 cm⁻¹ raised to that, which understates the entropy of what is loosely bound.", "°C": [200, 300, 400], "forward": {"rev-vdW-DF2_zero_point_change_to_the_top_eV": -0.01, "rev-vdW-DF2_prefactor_over_the_top_at_300_°C_per_s": "2.5e+12", "log10_rate_constant_per_s": {"rev-vdW-DF2": [9.3, 9.8, 10.2], "r²SCAN+rVV10": [10.0, 10.4, 10.7], "optB88-vdW": [8.8, 9.5, 9.9], "RPBE": [8.1, 8.9, 9.4], "range": [1.9, 1.5, 1.3], "range_without_RPBE": [1.2, 0.9, 0.8]}}, "backward": {"rev-vdW-DF2_zero_point_change_to_the_top_eV": -0.01, "rev-vdW-DF2_prefactor_over_the_top_at_300_°C_per_s": "1.5e+12", "log10_rate_constant_per_s": {"rev-vdW-DF2": [9.7, 10.1, 10.5], "r²SCAN+rVV10": [11.0, 11.3, 11.4], "optB88-vdW": [8.5, 9.1, 9.6], "RPBE": [6.6, 7.6, 8.3], "range": [4.4, 3.7, 3.1], "range_without_RPBE": [2.5, 2.2, 1.8]}}}, "in_rev-vdW-DF2": {"apart": {"AlCl4*": "Al to 2 Al and 2 Co; Cl to 1 Al and 2 Co (×2)", "AlCl3*": "Al to 2 Al and 1 Co; Cl to 1 Al; Cl to 1 Co", "Cl*": "Cl to 1 Al and 2 Co"}, "along_the_path": {"before": {"eV_against_the_top_on_the_structures_mesh": -0.32, "parting_Al1–Cl4_Å": 2.99, "bonded": "Al to 2 Al and 2 Co; Cl to 1 Al and 2 Co (×2)"}, "top": {"eV_against_the_top_on_the_structures_mesh": 0.0, "parting_Al1–Cl4_Å": 3.0, "bonded": "Al to 2 Al and 2 Co; Cl to 1 Al; Cl to 1 Al and 2 Co (×2)"}, "after": {"eV_against_the_top_on_the_structures_mesh": -0.33, "parting_Al1–Cl4_Å": 3.07, "bonded": "Al to 2 Al and 2 Co; Cl to 1 Al and 2 Co (×3)"}}, "at_the_top": {"bonds_to_the_slab_Å": {"Al1–Co(s)": [2.37, 2.39], "Al1–Al(s)": [2.71, 2.9], "Cl2–Al(s)": [2.4], "Cl3–Co(s)": [2.32, 2.4], "Cl3–Al(s)": [2.43], "Cl4–Co(s)": [2.32, 2.39], "Cl4–Al(s)": [2.43]}, "own_bonds_Å": {"Al1–Cl2": 2.64, "Al1–Cl5": 2.1}, "bader_charge_e": -1.08, "bader_charges_e": {"Al1": 1.77, "Cl2": -0.75, "Cl3": -0.66, "Cl4": -0.66, "Cl5": -0.78}, "work_function_eV": {"clean": 5.0, "with_it": 5.22}, "d_band_centre_of_the_bonded_atoms_when_clean_eV": -0.72, "largest_move_of_a_slab_atom_Å": 0.18, "wavenumbers_cm-1": "105i 61 66 71 113 116 138 139 143 175 187 217 226 233 556", "structure_Å": "Al1 0.00 0.00 1.84; Cl2 2.23 -1.38 2.07; Cl3 1.96 2.17 1.73; Cl4 -1.45 -2.63 1.74; Cl5 -0.47 0.29 3.86; Al(s) 1.45 -1.09 -0.18; Al(s) -1.85 1.26 -0.01; Co(s) -1.03 -1.08 -0.03; Co(s) 0.63 1.28 -0.06; Al(s) 3.22 1.20 -0.11; Co(s) 2.16 3.51 -0.16; Al(s) -0.10 -3.50 -0.09; Co(s) -2.64 -3.27 -0.15"}}, "doubts": ["Some of these results are doubtful; see the notes after them."], "notes_on_the_results": {"doubts": ["AlCl4* is 0.68 eV higher in rev-vdW-DF2 in the lowest pose found with no bond past the usual limit."]}, "run_times": ["a search for a fragment's poses with the learned potential PET-MAD (69 atoms): 872 s on 16 vCPUs (AMD EPYC).", "a search for a step's saddles with the learned potential PET-MAD (69 atoms): 1,400 s on 16 vCPUs (AMD EPYC).", "rev-vdW-DF2 search for a saddle and its ends in our DFT code, with the learned potential PET-MAD choosing the steps, 4 runs (69 atoms): 94 to 675 s each on 16 vCPUs (AMD EPYC).", "rev-vdW-DF2 relaxation of a slab in our DFT code (64 atoms): 17 s on 16 vCPUs (AMD EPYC).", "rev-vdW-DF2 single point on a slab in our DFT code, with a search for lower electronic states, 3 runs (64 to 69 atoms): 11 to 276 s each on 16 vCPUs (AMD EPYC).", "r²SCAN+rVV10 single point on a slab in our DFT code, with a search for lower electronic states, 2 runs (64 to 69 atoms): 66 to 97 s each on 16 vCPUs (AMD EPYC).", "optB88-vdW single point on a slab in our DFT code, with a search for lower electronic states, 2 runs (64 to 69 atoms): 22 to 23 s each on 16 vCPUs (AMD EPYC).", "RPBE single point on a slab in our DFT code, with a search for lower electronic states, 2 runs (64 to 69 atoms): 18 to 32 s each on 16 vCPUs (AMD EPYC).", "searches for saddles and their ends with a learned potential, and not DFT (69 atoms): 25 s on one shared H100.", "rev-vdW-DF2 force constants of an adsorbate by finite differences in our DFT code (69 atoms): 262 s on 16 vCPUs (AMD EPYC)."]}